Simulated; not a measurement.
{"formula": "Ce2PuHf3N6", "space_group": "C2/m", "property": "electric field gradients and quadrupole couplings", "method": {"name": "r²SCAN", "program": "dft", "known_error": "In our tests on 74 crystals, none a known magnet or with a U, 83 quadrupole couplings lay typically 10% from the measured ones, but small ones can be far off, and in four salts with nearly degenerate d orbitals Fe's Mössbauer splittings were mostly 1.6 to 3 times too large."}, "notes": ["The gradients are for atoms at rest. Vzz is the tensor's principal value of largest size. A coupling is the size of eQVzz/h, for the isotope's tabulated quadrupole moment Q (Stone, IAEA, INDC(NDS)-0833, 2021). A site's number counts its element's sites in the structure's order.", "Spin–orbit coupling is left out, which can move the gradients at and beside Ce, Pu and Hf. In our tests it moved some heavy elements' by next to nothing, and Bi's in Bi₂Se₃ by over half.", "The gradients are those of the magnetic state, whose order, uneven filling of the orbitals or slight distortion can give a site a gradient or an asymmetry that the structure's symmetry forbids. Where it makes a site's atoms differ, the largest is given. An NQR line leaves out the hyperfine field of that order, which would split it.", "The remaining notes are on the crystal's structure and ground state.", "r²SCAN leaves the 4f electron of trivalent Ce at the Fermi level, which can make an insulator a metal. A partly filled 4f shell has several states in r²SCAN, and a calculation can end in one that is up to 0.1 eV per atom above the lowest.", "A partly filled 5f shell has several states in r²SCAN, and a calculation can end in one that is up to 0.1 eV per atom above the lowest, with another gap and another ranking of the magnetic orders. In our tests, r²SCAN's volumes for metals with moments on plutonium ran from 6% too small to 10% too large.", "The ground state's moments on plutonium are the spins alone, without the orbital moments that spin–orbit coupling brings. The real moments on plutonium, and their order, may be quite different, and in many such metals they vanish.", "DFT can miss strong correlation in the 5f bands of plutonium, so the real states at the Fermi level may be quite different.", "r²SCAN can give a metal moments that are too large, or that the real one lacks, and can choose the wrong order."], "caution": "Some of these results are doubtful; see the notes after them.", "structure": {"cell": {"a": 14.924, "b": 3.289, "c": 6.887, "beta": 107.01}, "sites": [["Ce", "4i", 0.3329, 0, 0.6664], ["Pu", "2a", 0, 0, 0], ["Hf", "2c", 0, 0, 0.5], ["Hf", "4i", 0.334, 0, 0.1657], ["N", "4i", 0.157, 0, 0.6066], ["N", "4i", 0.1754, 0, 0.0607], ["N", "4i", 0.4909, 0, 0.2716]], "relaxed_in": "r²SCAN", "starting_structure": "a calculated one from the Alexandria database"}, "values": {"sites": {"Ce": {"Vzz_1e21_V_per_m2": null}, "Pu": {"Vzz_1e21_V_per_m2": null}, "Hf1": {"Vzz_1e21_V_per_m2": 5.42, "asymmetry": 0.6, "isotope": "177Hf", "quadrupole_coupling_size_MHz": 442, "highest_NQR_line_MHz": 91.2}, "Hf2": {"Vzz_1e21_V_per_m2": 5.0, "asymmetry": 0.28, "isotope": "177Hf", "quadrupole_coupling_size_MHz": 408, "highest_NQR_line_MHz": 86.7}, "N1": {"Vzz_1e21_V_per_m2": -0.16, "asymmetry": 0.15, "Vzz_axis": "at 40° to its shortest bond (to Hf)", "isotope": "14N", "quadrupole_coupling_size_MHz": 0.081, "highest_NQR_line_MHz": 0.064}, "N2": {"Vzz_1e21_V_per_m2": 0.49, "asymmetry": 0.17, "Vzz_axis": "towards a neighbouring Hf", "isotope": "14N", "quadrupole_coupling_size_MHz": 0.244, "highest_NQR_line_MHz": 0.193}, "N3": {"Vzz_1e21_V_per_m2": -0.37, "asymmetry": 0.1, "Vzz_axis": "towards a neighbouring Hf", "isotope": "14N", "quadrupole_coupling_size_MHz": 0.182, "highest_NQR_line_MHz": 0.141}}}, "ground_state": {"method": "r²SCAN", "program": "dft", "energy_above_hull_meV_per_atom": 11, "magnetic_order": "antiferromagnetic", "kind_of_order_is_decided_in_this_method": false}, "notes_on_the_results": {"notes": ["In 10²¹ V/m², Vzz comes out as −17.0 (asymmetry 0.14) at Ce and −42.9 (asymmetry 0.34) at Pu. That isn't given as a value, since the f shell may be partly filled, and this calculation can't be relied on for which of its orbitals are filled.", "By Löwdin's projections, N1's p orbital along the axis of Vzz holds 1.39 electrons, and the two across it 1.40 each on average; N2's p orbital along the axis of Vzz holds 1.38 electrons, and the two across it 1.39 each on average; N3's p orbital along the axis of Vzz holds 1.39 electrons, and the two across it 1.38 each on average. These counts move charge from anions to cations, so they compare only between sites with like neighbours, and to about 0.03 electron. In our tests an imbalance of under 0.2 electron followed the gradient poorly.", "At Hf1 and Hf2, a coarser mesh of k-points may change the gradient by up to a quarter, or by 0.04 × 10²¹ V/m² where it is small.", "The remaining notes are on the crystal's structure and ground state.", "The magnetic order is undecided, since the lowest states are too close to rank with confidence."]}, "run_times": {"this_property": ["r²SCAN single point with electric field gradients, 2 runs (24 atoms, spin-polarised): 3.0 min (324 k-points) and 5.2 min (588 k-points) on 16 vCPUs (Intel Xeon).", "r²SCAN single point (24 atoms, 324 k-points, spin-polarised): 3.4 min on 16 vCPUs (Intel Xeon).", "Together these used 3.1 vCPU-hours."]}}